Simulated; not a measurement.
{"formula": "Cs2NaRuOF5", "space_group": "I4mm", "property": "magnetic ground state among collinear orders", "method": {"name": "r²SCAN", "program": "dft", "known_error": "On insulators without a U in our tests, it told rightly whether a magnet has a net moment or is an antiferromagnet in 124 of 135, missed measured ordered moments by 0.4 μB on average, and gave an order to 9 of 22 that really have none. Its competing phases and elements may have used any of our builds. Put on one zero, their energies agreed within 0.13 meV per atom in nine of ten, but about one magnetic run in fifty ended in another state."}, "notes": ["The moments are spins alone, and a site's is that within a sphere whose radius is about 0.4 of its atom's shortest bond. That holds only a third to three quarters of a 4d or 5d ion's spin.", "A label such as F1 counts that element's sites, in the structure's order."], "caution": "Some of these results are doubtful; see the notes after them.", "values": {"magnetic_order": "antiferromagnetic", "kind_of_order_is_decided_in_this_method": true, "net_moment_μB_per_formula_unit": 0.0, "site_moments_μB": {"Ru": [0.87, -0.87], "O": [0.47, -0.47], "F1": [0.04, -0.04]}, "list_of_orders": [{"order": "the ground state's order (spins opposed in half of the Ru–Ru pairs at 6.18 Å and all at 6.23 Å)", "energy_meV_per_magnetic_atom": -1.4}, {"order": "spins opposed in half of the Ru–Ru pairs at 6.18 Å and half at 6.23 Å", "energy_meV_per_magnetic_atom": -0.8}, {"order": "spins opposed in all of the Ru–Ru pairs at 6.18 Å and none at 6.23 Å", "energy_meV_per_magnetic_atom": -0.5}, {"order": "parallel spins", "energy_meV_per_magnetic_atom": 0}]}, "structure": {"cell": {"a": 6.23, "c": 8.674}, "sites": [["Cs", "4b", 0, 0.5, 0], ["Na", "2a", 0, 0, 0.25], ["Ru", "2a", 0, 0, 0.7398], ["O", "2a", 0, 0, 0.5353], ["F", "2a", 0, 0, 0.9784], ["F", "8c", 0.229, 0.229, 0.7513]], "relaxed_in": "r²SCAN", "starting_structure": "a calculated one from the Open Quantum Materials Database"}, "ground_state": {"method": "r²SCAN", "program": "dft", "energy_above_hull_meV_per_atom": 5}, "notes_on_the_results": {"notes": ["By their coarse meshes of k-points, the list's energies can be several meV off.", "Spins are opposed in half of the Ru–Ru pairs at 6.18 Å and in all at 6.23 Å. The spins form alternating (110) layers, 4.4 Å apart. With its spins parallel, the net moment is 2.00 μB per formula unit, which counts the spin outside the spheres too.", "This is the lowest state found from five collinear starts. The list's distances and energies, per Ru, are from rougher runs with fewer k-points, on the structure relaxed from parallel spins. With the full k-points, and relaxed only where that promised a gain, this state lies 1.4 meV per Ru below parallel spins. Relaxing this order promised next to no gain, so its structure is the one to which the parallel start relaxed. The list leaves out the state without moments, which lies at +954.", "Without a U, the gap in r²SCAN of a compound with moments on an open d shell can be several times too narrow.", "The ground state leaves out spin–orbit coupling, which is strong on Ru, and can change or remove the moments, and with them the order and any gap."]}}